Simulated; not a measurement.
{"formula": "PbDyCuSe3", "space_group": "Pnma", "property": "band gap", "method": {"name": "HSE06, without phonons or spin–orbit coupling, but for the values that name the coupling", "program": "Our DFT code (and our DFT code for the ground state's spin–orbit coupling)", "known_error": "In our tests on 56 compounds of Tl, Pb or Bi, HSE06 without spin–orbit coupling missed the measured gap by 0.5 eV on average, and was usually too wide."}, "notes": ["Real 4f levels can lie within the gap, and absorb light below it.", "In our tests on 16 gaps under 4 eV, HSE06 with the coupling was 0.2 eV narrower than measured on average, and it can be 1 eV narrower in an ionic crystal.", "Coordinates of k are in the reciprocal axes of the conventional cell.", "The remaining notes are on the crystal's structure and ground state.", "Dy is calculated as trivalent, with its 4f electrons held in the core, so their moment and levels are left out. Its PAW file is pslibrary's, regenerated with an added f projector that was set by agreement with VASP."], "values": {"band_gap_eV": 2.08, "gap_type": "indirect", "valence_top_at": "Γ", "conduction_bottom_at": "zone-boundary point k = (0, 0.5, 0.5)", "least_direct_gap_eV": 2.14, "least_direct_gap_at": "Γ", "band_gap_with_spin_orbit_eV": 1.68, "least_direct_gap_with_spin_orbit_eV": 1.88}, "structure": {"cell": {"a": 10.607, "b": 4.05, "c": 13.555}, "sites": [["Pb", "4c", 0.2219, 0.25, 0.004], ["Dy", "4c", 0.4795, 0.25, 0.2427], ["Cu", "4c", 0.2643, 0.25, 0.7215], ["Se", "4c", 0.0893, 0.25, 0.6066], ["Se", "4c", 0.2334, 0.25, 0.3293], ["Se", "4c", 0.453, 0.25, 0.6156]], "relaxed_in": "r²SCAN", "starting_structure": "a calculated one from the Materials Project"}, "ground_state": {"method": "r²SCAN", "program": "Our DFT code, and our DFT code for spin–orbit coupling", "energy_above_hull_meV_per_atom": 0, "band_gap_eV": 1.5, "band_gap_with_spin_orbit_eV": 1.1, "magnetic_order_without_4f_moments": "none"}, "notes_on_the_results": {"notes": ["The gap with spin–orbit coupling is HSE06's, less the 0.40 eV that the coupling takes from the gap in r²SCAN on this structure. That is only an estimate. The least direct gap with it is estimated in the same way. HSE06 itself wasn't run with the coupling, which the build that ran it can't add with 4f electrons in the core.", "The remaining notes are on the crystal's structure and ground state.", "The earlier builds can't add it with PAW files that hold 4f electrons in the core. The two runs' gaps are 1.09 eV with the coupling and 1.49 eV without it, and the gap that is given adds that change to the ground state's own."]}, "run_times": {"this_property": ["Our DFT code, HSE06 single point with band energies (24 atoms, 32 k-points, bands at 2 k-points): 5.5 min on 32 vCPUs (AMD EPYC)."]}}